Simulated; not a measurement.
{"series": "The ions of BF(OH)ₙ, in the gas", "what_changes": "the number of OH ligands, n", "about": "These values are gathered from the members' own records, and the series may have further members that aren't given here. A pair of members is compared in the methods that have both. The methods disagree on it if two put it in opposite orders, each by more than any stated margin, and it's otherwise too close to tell if one is within that margin. Signs are counted likewise. A percentage is null where the mean size is within the margin. Agreement between methods doesn't show that they're right.", "quantities": [{"quantity": "the vertical ionisation energy, in eV", "methods_and_checks": ["Single points in PySCF, in a triple-zeta basis with diffuse functions (quadruple zeta for CCSD(T)), on ωB97X-D3(BJ) structures, with a shared spin–orbit shift and, unless the value is vertical, zero-point energy. A member may never have been made. The check that follows covers only the members that are marked as within it. On 58 measured vertical ionisation energies of main-group molecules (all closed-shell, and mostly halides, hydrides and organics), ωB97M-V is off by a mean of 0.14 eV (1.3%), which passes the limit of 3% that was set beforehand, as do its trends."], "members": [{"member": "BF", "note": "It's within the check.", "ωB97M-V": 11.16, "PBE0-D3(BJ)": 10.94, "r²SCAN-D4": 10.76, "B2GP-PLYP-D3(BJ)": 10.97, "CCSD(T)": 11.2}, {"member": "BF(OH)", "ωB97M-V": 9.2, "PBE0-D3(BJ)": 9.47, "r²SCAN-D4": 9.45, "B2GP-PLYP-D3(BJ)": 9.35, "CCSD(T)": 9.33}, {"member": "BF(OH)2", "ωB97M-V": 12.67, "PBE0-D3(BJ)": 12.46, "r²SCAN-D4": 12.26, "B2GP-PLYP-D3(BJ)": 12.84, "CCSD(T)": 12.93}], "agreement": {"margin": 0.05, "all methods": {"on_each_member's_sign": {"agree": 3, "disagree": 0}, "on_each_pair's_order": {"agree": 3, "disagree": 0}}, "PBE0-D3(BJ) against ωB97M-V": {"on_each_member's_sign": {"agree": 3, "disagree": 0}, "on_each_pair's_order": {"agree": 3, "disagree": 0}, "mean_difference": -0.0533, "mean_absolute_difference_as_percent_of_the_mean_size": 2.1, "mean_absolute_difference_in_changes_between_members_as_percent_of_their_mean_size": 14.1}, "r²SCAN-D4 against ωB97M-V": {"on_each_member's_sign": {"agree": 3, "disagree": 0}, "on_each_pair's_order": {"agree": 3, "disagree": 0}, "mean_difference": -0.187, "mean_absolute_difference_as_percent_of_the_mean_size": 3.2, "mean_absolute_difference_in_changes_between_members_as_percent_of_their_mean_size": 19.0}, "B2GP-PLYP-D3(BJ) against ωB97M-V": {"on_each_member's_sign": {"agree": 3, "disagree": 0}, "on_each_pair's_order": {"agree": 3, "disagree": 0}, "mean_difference": 0.0433, "mean_absolute_difference_as_percent_of_the_mean_size": 1.5, "mean_absolute_difference_in_changes_between_members_as_percent_of_their_mean_size": 10.4}, "CCSD(T) against ωB97M-V": {"on_each_member's_sign": {"agree": 3, "disagree": 0}, "on_each_pair's_order": {"agree": 3, "disagree": 0}, "mean_difference": 0.143, "mean_absolute_difference_as_percent_of_the_mean_size": 1.3, "mean_absolute_difference_in_changes_between_members_as_percent_of_their_mean_size": 6.3}}}, {"quantity": "the adiabatic ionisation energy, in eV", "methods_and_checks": ["Single points in PySCF, in a triple-zeta basis with diffuse functions (quadruple zeta for CCSD(T)), on ωB97X-D3(BJ) structures, with a shared spin–orbit shift and, unless the value is vertical, zero-point energy. A member may never have been made. Each ion has the lowest form that any start reached. Other isomers weren't searched for, and may lie lower. The check that follows covers only the members that are marked as within it. On 34 measured adiabatic ionisation energies of main-group molecules (mostly small hydrides, halides and alkyls, and none of Ga, In, Sn or Zn), ωB97M-V is off by a mean of 0.16 eV (1.6%), which passes the limit of 3% that was set beforehand, as do its trends."], "members": [{"member": "BF", "note": "It's within the check.", "ωB97M-V": 11.09, "PBE0-D3(BJ)": 10.85, "r²SCAN-D4": 10.69, "B2GP-PLYP-D3(BJ)": 10.88, "CCSD(T)": 11.11}, {"member": "BF(OH)", "ωB97M-V": 7.48, "PBE0-D3(BJ)": 7.72, "r²SCAN-D4": 7.77, "B2GP-PLYP-D3(BJ)": 7.6, "CCSD(T)": 7.63}, {"member": "BF(OH)2", "ωB97M-V": 12.15, "PBE0-D3(BJ)": 11.95, "r²SCAN-D4": 11.74, "B2GP-PLYP-D3(BJ)": 12.24, "CCSD(T)": 12.41}], "agreement": {"margin": 0.05, "all methods": {"on_each_member's_sign": {"agree": 3, "disagree": 0}, "on_each_pair's_order": {"agree": 3, "disagree": 0}}, "PBE0-D3(BJ) against ωB97M-V": {"on_each_member's_sign": {"agree": 3, "disagree": 0}, "on_each_pair's_order": {"agree": 3, "disagree": 0}, "mean_difference": -0.0667, "mean_absolute_difference_as_percent_of_the_mean_size": 2.2, "mean_absolute_difference_in_changes_between_members_as_percent_of_their_mean_size": 10.3}, "r²SCAN-D4 against ωB97M-V": {"on_each_member's_sign": {"agree": 3, "disagree": 0}, "on_each_pair's_order": {"agree": 3, "disagree": 0}, "mean_difference": -0.173, "mean_absolute_difference_as_percent_of_the_mean_size": 3.6, "mean_absolute_difference_in_changes_between_members_as_percent_of_their_mean_size": 15.0}, "B2GP-PLYP-D3(BJ) against ωB97M-V": {"on_each_member's_sign": {"agree": 3, "disagree": 0}, "on_each_pair's_order": {"agree": 3, "disagree": 0}, "mean_difference": 0.0, "mean_absolute_difference_as_percent_of_the_mean_size": 1.4, "mean_absolute_difference_in_changes_between_members_as_percent_of_their_mean_size": 7.1}, "CCSD(T) against ωB97M-V": {"on_each_member's_sign": {"agree": 3, "disagree": 0}, "on_each_pair's_order": {"agree": 3, "disagree": 0}, "mean_difference": 0.143, "mean_absolute_difference_as_percent_of_the_mean_size": 1.4, "mean_absolute_difference_in_changes_between_members_as_percent_of_their_mean_size": 5.1}}}, {"quantity": "the peak of the total cross section for ionisation by electrons, in Å²", "methods_and_checks": ["The binary-encounter-Bethe (BEB) model, on PySCF's Hartree–Fock orbitals with its threshold moved to DFT's ionisation energy, or on G₀W₀'s levels from ωB97X-D3(BJ). Both have core potentials beyond Ne. On 13 measured peak cross sections of main-group molecules (etchants, CO2 and halides of Si, Ga, Ge and Sn), BEB on Hartree–Fock's levels is off by a mean of 1.54 Å² (20.6%), and it misses the limits that were set beforehand (20% in values, 50% in their differences, and 85% of those with the right sign). On those 13, BEB on G₀W₀'s levels is off by 22.7%, and misses the limits too. On 7 more (alcohols, oxides of nitrogen and C2H2), which are too few to judge, the two are off by 12.5% and 20.6%, or 16.1% and 19.5% with a rough value for SiMe4."], "members": [{"member": "BF", "BEB on Hartree–Fock's levels": 2.71, "BEB on G₀W₀'s levels": 2.9}, {"member": "BF(OH)", "BEB on Hartree–Fock's levels": 4.25, "BEB on G₀W₀'s levels": 4.74}, {"member": "BF(OH)2", "BEB on Hartree–Fock's levels": 5.66, "BEB on G₀W₀'s levels": 6.4}], "agreement": {"BEB on G₀W₀'s levels against BEB on Hartree–Fock's levels": {"on_each_member's_sign": {"agree": 3, "disagree": 0}, "on_each_pair's_order": {"agree": 3, "disagree": 0}, "mean_difference": 0.473, "mean_absolute_difference_as_percent_of_the_mean_size": 11.3, "mean_absolute_difference_in_changes_between_members_as_percent_of_their_mean_size": 18.6}}}, {"quantity": "the mean static electronic polarisability, in Å³", "methods_and_checks": ["ωB97M-V without its VV10 term, in PySCF, with all electrons in x2c-TZVPPall and diffuse functions. The polarisability is the electronic part alone, from the dipole in small static fields. The check that follows covers only the members that are marked as within it. On 16 measured polarisabilities (of hydrides, halides, three metallocenes and OsO4), ωB97M-V is off by a mean of 0.31 Å³ (3.6%), which passes the limit of 6% that was set beforehand, as do its trends."], "members": [{"member": "BF", "note": "It's within the check.", "ωB97M-V": 3.04}, {"member": "BF(OH)", "ωB97M-V": 3.6}, {"member": "BF(OH)2", "ωB97M-V": 3.57}]}]}